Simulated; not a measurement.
{"formula": "KCl", "space_group": "Fm-3m", "property": "the elastic constants, and the bulk, shear and Young's moduli, in a hybrid", "method": {"name": "small strains in a hybrid, starting from the crystal as relaxed in r²SCANh", "program": "dft", "run_in": "r²SCANh", "as_run": ["The DFT code strained the relaxed crystal in r²SCANh. Its stresses are corrected for a coarse k-mesh by runs of r²SCAN."], "in_general": "The crystal is strained slightly along each independent direction, in the hybrid that relaxed it and its own magnetic order. Each cell's atoms are relaxed on a coarse k-mesh, and r²SCAN's change of stress on a fine one corrects for that, except in a magnetic or correlated insulator, or where a strain nearly closes r²SCAN's gap. The moduli are Hill's means at 0 K. The DFT code relaxes the crystal and each strained cell's atoms, and gives the stresses. Our own scripts combine them and fit the constants."}, "notes": ["The DFT code strained the relaxed crystal in r²SCANh. Its stresses are corrected for a coarse k-mesh by runs of r²SCAN."], "structure": {"cell": {"a": 6.291}, "sites": [["K", "4a", 0, 0, 0], ["Cl", "4b", 0.5, 0.5, 0.5]], "relaxed_in": "r²SCANh", "starting_structure": "a measured one from the Crystallography Open Database"}, "values": {"bulk_modulus_in_GPa": 19, "shear_modulus_in_GPa": 10, "Young's_modulus_in_GPa": 27}, "notes_on_the_results": {"notes": ["Elastic constants in GPa (atoms relaxed under strains of about 1%): C₁₁ = 45.9, C₁₂ = 5.8, C₄₄ = 6.6.", "A polycrystal, by Hill's mean: bulk modulus 19.2 GPa, shear modulus 10.5 GPa, Young's modulus 26.6 GPa, Poisson's ratio 0.27.", "Held at the hybrid's lattice and not its own, and with its atoms relaxed, r²SCAN gives a bulk modulus of 19.3 GPa and a shear modulus of 10.4 GPa."]}, "run_times": {"this_calculation": ["r²SCAN relaxation in a fixed cell for the elastic constants, 3 runs (2 atoms, 7×7×7 k-mesh, 1 step): 2 to 4 s each on 4 vCPUs, summing to 10 s.", "r²SCANh relaxation in a fixed cell for the elastic constants, 2 runs (2 atoms, 4×4×4 k-mesh, 1 step): 9 to 11 s each on 16 vCPUs (AMD EPYC).", "r²SCAN single point for the elastic constants, 4 runs (2 atoms): from 1 s (4×4×4 k-mesh) to 3 s (7×7×7 k-mesh) on 4 vCPUs, summing to 9 s.", "Together these used 6.6 vCPU-minutes."]}}